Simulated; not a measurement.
{"formula": "C11H12Cl4CuN2", "space_group": "C2/c", "property": "refractive index and optical absorption", "method": {"name": "r²SCAN+rVV10 by independent particles, moved to HSE06's gap, without excitons, local fields, phonons or spin–orbit coupling", "program": "dft", "known_error": "We have no test on magnets, and in our tests on 54 other crystals with direct gaps over 1.2 eV, it missed the refractive index measured below the gap by 3% on average."}, "notes": ["The onsets share the error of HSE06's gap. In our tests on 44 magnetic insulators of 3d metals, HSE06 missed the measured gap, mostly an edge of absorption, by 0.7 eV on average, and was usually too wide.", "Coordinates of k are in the reciprocal axes of the conventional cell.", "The remaining notes are on the crystal's structure and ground state.", "r²SCAN binds monovalent Cu in halides too weakly against divalent Cu and the metal, by 0.3 to 0.5 eV for each Cu atom in our tests against measurement. So it makes the real CuCl, CuBr and CuI unstable, and halides with less Cu too stable.", "Without a U, the gap in r²SCAN+rVV10 of a compound with moments on an open d shell can be several times too narrow.", "r²SCAN+rVV10 can choose the wrong magnetic order, or give one to a crystal that really has none."], "caution": "Some of these results are doubtful; see the notes after them.", "structure": {"cell": {"a": 9.6, "b": 9.782, "c": 14.878, "beta": 101.48}, "sites": [["N", "8f", 0.0357, 0.0125, 0.3326], ["H", "8f", 0.0913, 0.1358, 0.7452], ["H", "8f", 0.1186, 0.2306, 0.0458], ["H", "8f", 0.1198, 0.211, 0.5572], ["H", "8f", 0.1686, 0.0931, 0.1895], ["H", "8f", 0.1969, 0.4405, 0.489], ["H", "8f", 0.2406, 0.064, 0.8597], ["Cu", "4e", 0, 0.4953, 0.25], ["C", "4e", 0, 0.9276, 0.25], ["C", "8f", 0.036, 0.1675, 0.0641], ["C", "8f", 0.0656, 0.093, 0.1442], ["C", "8f", 0.0968, 0.1562, 0.4926], ["C", "8f", 0.1673, 0.0023, 0.3856], ["C", "8f", 0.1996, 0.0726, 0.4671], ["Cl", "8f", 0.0702, 0.3571, 0.8662], ["Cl", "8f", 0.1737, 0.3405, 0.2925]], "relaxed_in": "r²SCAN+rVV10", "starting_structure": "a measured one from the Crystallography Open Database"}, "values": {"refractive_index_at_long_wavelengths": 1.76, "electronic_permittivity": 3.09, "refractive_index_at_589_nm": 1.8, "refractive_index_at_589_nm_by_polarisation": {"at 35° from c": 1.73, "along b": 1.77, "at 46° from a": 1.9}, "birefringence_at_long_wavelengths": 0.153, "birefringence_at_589_nm": 0.177, "abbe_number": 22, "onset_of_direct_absorption_at_1_per_μm_eV": 3.16, "onset_above_band_gap_eV": 0.23, "onset_of_direct_absorption_at_10_per_μm_eV": 3.19, "direct_absorption_at_589_nm_per_μm": 0, "efficiency_of_an_ideal_solar_cell_0.5_μm_thick_by_direct_absorption_percent": 1.4}, "ground_state": {"method": "r²SCAN+rVV10", "program": "dft", "energy_above_hull_meV_per_atom": 210, "magnetic_order": "ferromagnetic", "kind_of_order_is_decided_in_this_method": false}, "notes_on_the_results": {"notes": ["Every transition is moved up by 1.80 eV, which makes the least direct gap 3.16 eV, as in HSE06. The band gap in HSE06 is 2.93 eV, and without a phonon or the flip of a spin nothing is absorbed between the two.", "The transition across r²SCAN+rVV10's least direct gap, at the zone-boundary point k = (0.5, 0.5, −0.5), is weak: its Kane energy 2|p|²/m is 0.03 eV, as a mean over polarisations. Several states lie at each end, and the Kane energy is summed over those at one end. The first transition at that point whose mean Kane energy is 1 eV or more lies 2.79 eV higher. But absorption is strong just above that gap, so the transition across the least direct gap doesn't describe the edge.", "The polarisations' onsets lie close together: their spread, from where one reaches 1 per μm to where all do, is 0.03 eV.", "Up to 10 eV, the mean ε₂, smoothed by 0.1 eV, has peaks of 0.66 at 3.9 eV, 2.1 at 6.1 eV and 3.7 at 7.1 eV.", "Sunlight (AM1.5G) offers 2.3 mA/cm² above the band gap of 2.93 eV, of which a film 500 nm thick on a mirror, with no reflection at its front, absorbs 0.6 by direct transitions. With only the radiative loss of a perfect absorber with that gap, a film's efficiency would be 1.4%. That is as uncertain as the absorption near the edge.", "The shift exceeds the gap that it corrects, so the strength of the absorption near the edge is uncertain. Where that absorption is strong, the index is uncertain too, even at long wavelengths. In a magnet one shift for all transitions is crude, and those within an ion's own shell, which colour many such crystals, are missing. Local fields, which are strong in a molecule or a molecular ion, would lower the index most along its bonds, and can halve the birefringence.", "The remaining notes are on the crystal's structure and ground state.", "Its volume ends 5% smaller than in the measured structure from which it began. The calculation leaves out thermal and zero-point expansion.", "The magnetic order is undecided, since the lowest states are too close to rank with confidence."]}, "run_times": {"this_property": ["HSE06 single point with band energies (60 atoms, 16 k-points, bands at 3 k-points, spin-polarised): 64 s on 32 vCPUs (Intel Xeon).", "r²SCAN+rVV10 single point with independent-particle optics (60 atoms, 72 k-points, 36-point k-mesh for the optics, 271 bands, k·p interpolation between the k-points, spin-polarised): 1.9 min on 16 vCPUs (Intel Xeon).", "r²SCAN+rVV10 single point with independent-particle optics (60 atoms, 72 k-points, 1 k-point for the optics, 74 empty bands, spin-polarised): 2.4 min on 16 vCPUs (Intel Xeon).", "Together these used 1.7 vCPU-hours."]}}